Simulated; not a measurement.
{"formula": "YFeO3", "space_group": "Pnma", "property": "the gap and the moments in HISS, a hybrid with two range separations", "method": {"name": "a middle-range hybrid, starting from the crystal as relaxed in r²SCAN+U (U = 2.5 eV on Fe)", "program": "dft", "run_in": "HISS", "in_general": "HISS has exact exchange only at middle range (Lucero et al., 2012). Spin–orbit coupling and zero-point motion are left out. Allowing for those, in our tests it usually beat HSE06 in main-group semiconductors above 1.5 eV (tetrahedral ones mostly within 0.3), copper and silver halides, and wide-gap ionic crystals, though there it stays too narrow. Narrower gaps were too wide, and transition-metal oxides' by up to 3 eV. The DFT code gives the levels and the moments, and our own scripts find the band edges among them.", "caveats": ["The authors of HISS fitted its three parameters partly to the band gaps of a small set of solids, and this crystal may have been among them."]}, "notes": ["The DFT code calculated the crystal as relaxed in r²SCAN+U, with no atom moved and in its magnetic order, in HISS, which has exact exchange only at middle range, on PBE: at most 36%, where two electrons are 0.8 Å apart, and none where they meet or are far apart."], "values": {"band_gap_by_HISS_in_eV": 4.64, "excess_of_the_least_direct_gap_over_the_band_gap_by_HISS_in_eV": 0}, "structure": {"cell": {"a": 5.601, "b": 7.629, "c": 5.285}, "sites": [["Y", "4c", 0.0687, 0.25, 0.4811], ["Fe", "4a", 0, 0, 0], ["O", "4c", 0.459, 0.25, 0.6127], ["O", "8d", 0.1958, 0.558, 0.6929]], "relaxed_in": "r²SCAN+U (U = 2.5 eV on Fe)", "starting_structure": "a measured one from the Crystallography Open Database"}, "notes_on_the_results": {"notes": ["Band gap (HISS): 4.64 eV, direct, at the zone-boundary point k = (0, 0.5, 0.5). r²SCAN+U's own gap is 2.69 eV, and direct. Here k is in the reciprocal axes of the conventional cell.", "Moments in HISS: Fe 4.06 (3.94 before) μB, with a net moment of 0.00 μB per formula unit."]}, "run_times": {"this_calculation": ["HISS single point with band energies (20 atoms, 32 k-points, bands at 1 k-point, spin-polarised): 4.2 min on 16 vCPUs (Intel Xeon)."]}}